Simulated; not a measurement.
{"formula": "CuScSn2S5", "space_group": "Cmc2_1", "property": "refractive index and optical absorption", "method": {"name": "r²SCAN by independent particles, moved to HSE06's gap, without excitons, local fields, phonons or spin–orbit coupling", "program": "dft", "known_error": "In our tests on 54 crystals with direct gaps over 1.2 eV, it missed the refractive index measured below the gap by 3% on average, while Abbe numbers were about a quarter too high, and absorption near the edge was often only half the measured."}, "notes": ["The onsets share the error of HSE06's gap. In our tests on 80 compounds of Cu or Ag, HSE06 missed the measured gap by 0.35 eV on average, and was usually too narrow.", "Coordinates of k are in the reciprocal axes of the conventional cell.", "The remaining notes are on the crystal's structure and ground state.", "r²SCAN puts Cu's and Ag's filled d levels too high, so such a compound's gap is typically 0.6 to 1.1 eV too narrow, and can close."], "caution": "Some of these results are doubtful; see the notes after them.", "values": {"refractive_index_at_long_wavelengths": 3.06, "electronic_permittivity": 9.35, "refractive_index_at_589_nm": 3.29, "refractive_index_at_589_nm_by_polarisation": {"along a": 3.3, "along b": 3.18, "along c": 3.47}, "birefringence_at_long_wavelengths": 0.027, "birefringence_at_589_nm": 0.288, "abbe_number": null, "onset_of_direct_absorption_at_1_per_μm_eV": 1.35, "onset_above_band_gap_eV": 0.35, "onset_of_direct_absorption_at_10_per_μm_eV": 1.79, "direct_absorption_at_589_nm_per_μm": 19, "efficiency_of_an_ideal_solar_cell_0.5_μm_thick_by_direct_absorption_percent": 23.8}, "structure": {"cell": {"a": 3.697, "b": 16.913, "c": 12.879}, "sites": [["Cu", "4a", 0, 0.0802, 0], ["Sc", "4a", 0, 0.2968, 0.3698], ["Sn", "4a", 0, 0.3527, 0.0975], ["Sn", "4a", 0, 0.4395, 0.784], ["S", "4a", 0, 0.0221, 0.1571], ["S", "4a", 0, 0.1385, 0.3765], ["S", "4a", 0, 0.2091, 0.7237], ["S", "4a", 0, 0.2167, 1.001], ["S", "4a", 0, 0.4457, 0.402]], "relaxed_in": "r²SCAN", "starting_structure": "a calculated one from the Alexandria database"}, "ground_state": {"method": "r²SCAN", "program": "dft", "energy_above_hull_meV_per_atom": 81, "magnetic_order": "none"}, "notes_on_the_results": {"notes": ["Every transition is moved up by 0.62 eV, which makes the least direct gap 1.15 eV, as in HSE06. The band gap in HSE06 is 1.00 eV, and without phonons nothing is absorbed between the two.", "The transition across r²SCAN's least direct gap, at a point near k = (0, 0.16, 0), is weak: its Kane energy 2|p|²/m is 0.07 eV, as a mean over polarisations (0.22 along a, 0.00 along b and 0.00 along c). The first transition at that point whose mean Kane energy is 1 eV or more lies 2.12 eV higher.", "Some polarisation reaches 1 per μm at 1.17 eV, and at 1.53 eV all of them do, a spread of 0.35 eV. By axis, it is first reached at 1.17 eV along a, 1.53 eV along b and 1.46 eV along c.", "Up to 8 eV, the mean ε₂, smoothed by 0.1 eV, has peaks of 6.3 at 2.0 eV, 8.0 at 3.5 eV and 9.9 at 4.6 eV.", "Light of 589 nm lies above the direct gap, so the index there is the real part of a complex one, which we haven't tested and which can change fast with the wavelength. The mean index doesn't rise from 656 nm to 486, where it is 3.70 and 2.97, so it has no Abbe number.", "Sunlight (AM1.5G) offers 48.5 mA/cm² above the band gap of 1.00 eV, of which a film 500 nm thick on a mirror, with no reflection at its front, absorbs 37.0 by direct transitions. With only the radiative loss of a perfect absorber with that gap, a film's efficiency would be 23.8%. That is as uncertain as the absorption near the edge.", "The shift exceeds the gap that it corrects, so the strength of the absorption near the edge is uncertain."]}, "run_times": {"this_property": ["HSE06 single point with band energies (18 atoms, 81 k-points, bands at 7 k-points): 45 s on 32 vCPUs (AMD EPYC).", "HSE06 single point (18 atoms, 81 k-points): 34 s on 32 vCPUs (AMD EPYC).", "r²SCAN single point with independent-particle optics (18 atoms, 120 k-points, 60-point k-mesh for the optics, 174 bands, k·p interpolation between the k-points): 2.0 min on 4 vCPUs (Intel Xeon).", "r²SCAN single point with independent-particle optics (18 atoms, 120 k-points, 1 k-point for the optics, 37 empty bands): 76 s on 4 vCPUs (Intel Xeon).", "Together these used 55 vCPU-minutes."]}}